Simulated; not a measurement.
{"formula": "NiRh5Pt4", "space_group": "P4/mmm", "property": "orbital make-up of the electronic states", "method": {"name": "r²SCAN, with Löwdin's projections of the states", "program": "our DFT code", "known_error": "In our tests on 61 crystals, our DFT code and VASP agreed within 0.05 eV on a centre and 1 point on a share nine times in ten, but another choice of orbitals often changes a share by 10 to 60% of itself, and typically moves a centre by 0.1 eV, or by 0.3 for an early metal's d and 0.7 for a metal's p."}, "notes": ["Our DFT code projects the states on free atoms' orbitals, made orthogonal by Löwdin's method, and our own script averages over energy, so counts and shares are approximate.", "A shell's centre is the mean energy of the middle 80% of its filled states, over all its element's atoms, and its marks are the means around their 10% and 90% points. Its count includes its share of the bonds, so a formally empty shell has one too.", "Energies are from the Fermi level, and states are counted down to −12 eV. A shell may have gaps between its marks, so its centre is a mean and needn't be a level. Weight in a distant band can pull a mark far out, and the centre too.", "Densities of states are of both spins, and are converged to about 5%, except beside narrow peaks and in dips. Those at the Fermi level are averaged over about 0.1 eV, so beside a steep edge they take in its tail.", "The rest of the states lies in shells that aren't named, such as most elements' outer s, or in no orbital, as between the atoms. Most metals' empty p shells aren't projected on, so their neighbours' counts and shares take in part of that weight.", "These states are calculated without spin–orbit coupling, which would split Pt 5d.", "The remaining notes are on the crystal's structure and ground state.", "r²SCAN can give a metal moments that are too large, or that the real one lacks, and can choose the wrong order."], "caution": "The crystal's structure or ground state is in some doubt; see the notes after the results.", "structure": {"cell": {"a": 2.726, "c": 18.984}, "sites": [["Ni", "1a", 0, 0, 0], ["Rh", "1d", 0.5, 0.5, 0.5], ["Rh", "2h", 0.5, 0.5, 0.0885], ["Rh", "2h", 0.5, 0.5, 0.2945], ["Pt", "2g", 0, 0, 0.1922], ["Pt", "2g", 0, 0, 0.3973]], "relaxed_in": "r²SCAN", "starting_structure": "a calculated one from the Alexandria database"}, "values": {"filled_shells": {"Ni 3d": {"electrons_per_atom": 8.7, "centre_eV": -2.12, "lower_mark_eV": -4.1, "upper_mark_eV": -0.5}, "Rh 4d": {"electrons_per_atom": 8.2, "centre_eV": -2.84, "lower_mark_eV": -5.7, "upper_mark_eV": -0.5}, "Pt 5d": {"electrons_per_atom": 8.9, "centre_eV": -3.85, "lower_mark_eV": -6.2, "upper_mark_eV": -1.0}}, "states_at_the_fermi_level_per_eV_per_atom": 1.35, "mean_states_per_eV_per_atom_in_ranges_from_the_fermi_level": {"−1.5 to 0 eV": 1.4, "−0.3 to 0 eV": 1.38, "0 to 0.3 eV": 1.43, "0 to 1.5 eV": 0.82}, "shares_at_the_fermi_level_percent": {"Rh 4d": 55, "Pt 5d": 34, "Ni 3d": 7, "the rest": 5}, "states_at_the_fermi_level_per_eV_per_atom_of_its_element": {"Ni 3d": 0.91, "Rh 4d": 1.49, "Pt 5d": 1.13}}, "ground_state": {"method": "r²SCAN", "program": "our DFT code", "energy_above_hull_meV_per_atom": 44, "magnetic_order": "ferrimagnetic", "kind_of_order_is_decided_in_this_method": false}, "notes_on_the_results": {"notes": ["Within 1.5 eV of the Fermi level the density of states, per eV and atom and averaged over about 0.1 eV, is highest (1.53) at −1.30 eV. Within 1.5 eV of the Fermi level it is lowest (0.25) at the upper end of that range.", "The remaining notes are on the crystal's structure and ground state.", "The magnetic order is undecided, since the lowest states are too close to rank with confidence."]}, "run_times": {"this_property": ["Our DFT code, r²SCAN single point with density of states, 2 runs (10 atoms, 2,304-point k-mesh for the density of states, spin-polarised): 50 s (507 k-points) and 1.7 min (1,200 k-points) on 16 vCPUs (AMD EPYC)."]}}